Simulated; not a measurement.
{"formula": "Cr2FeIr9", "space_group": "P4/mmm", "property": "Mössbauer parameters", "of": {"nucleus": "193Ir"}, "method": {"name": "r²SCAN", "program": "dft", "known_error": "These runs use the DFT code's usual PAW data, as the ground state did."}, "notes": ["The hyperfine field rests on the calculated magnetic order, leaves out its orbital and dipolar parts, which can be as large, and isn't given as a value. It has hardly been tested at this nucleus, and may be several times off.", "Spin–orbit coupling is left out, which can move the gradients at and beside Ir. In our tests it moved some heavy elements' by next to nothing, and Bi's in Bi₂Se₃ by over half.", "The gradients are those of the magnetic state, whose order, uneven filling of the orbitals or slight distortion can give a site a gradient or an asymmetry that the structure's symmetry forbids.", "The remaining notes are on the crystal's structure and ground state.", "r²SCAN puts the magnetic metals Cr, Fe and Co too low in energy beside many of their compounds, so one that has been made can seem unstable, most of all where that element is among its competing phases.", "r²SCAN can give a metal moments that are too large, or that the real one lacks, and can choose the wrong order."], "caution": "The crystal's structure or ground state is in some doubt; see the notes after the results.", "values": {"sites": {"Ir1": {"isomer_shift_mm_per_s": 0.28, "quadrupole_splitting_mm_per_s": -0.67, "Vzz_1e21_V_per_m2": -4.34, "asymmetry": 0, "Vzz_axis": "along c", "contact_hyperfine_field_T": null}, "Ir2": {"isomer_shift_mm_per_s": 0.63, "quadrupole_splitting_mm_per_s": -0.65, "Vzz_1e21_V_per_m2": -4.19, "asymmetry": 0.16, "Vzz_axis": "at right angles to c", "contact_hyperfine_field_T": null}, "Ir3": {"isomer_shift_mm_per_s": 0.68, "quadrupole_splitting_mm_per_s": -0.72, "Vzz_1e21_V_per_m2": -4.64, "asymmetry": 0, "Vzz_axis": "along c", "contact_hyperfine_field_T": null}, "Ir4": {"isomer_shift_mm_per_s": 0.53, "quadrupole_splitting_mm_per_s": -0.89, "Vzz_1e21_V_per_m2": -5.75, "asymmetry": 0.04, "Vzz_axis": "at right angles to c", "contact_hyperfine_field_T": null}}, "mean_isomer_shift_mm_per_s": 0.56}, "structure": {"cell": {"a": 3.805, "c": 11.411}, "sites": [["Cr", "2g", 0, 0, 0.3311], ["Fe", "1a", 0, 0, 0], ["Ir", "1c", 0.5, 0.5, 0], ["Ir", "2e", 0, 0.5, 0.5], ["Ir", "2h", 0.5, 0.5, 0.3344], ["Ir", "4i", 0, 0.5, 0.1682]], "relaxed_in": "r²SCAN", "starting_structure": "a calculated one from the Alexandria database"}, "ground_state": {"method": "r²SCAN", "program": "dft", "energy_above_hull_meV_per_atom": 18, "magnetic_order": "ferromagnetic", "kind_of_order_is_decided_in_this_method": false}, "notes_on_the_results": {"notes": ["The parameters are for atoms at rest. Velocities are for the γ ray of 73 keV. The splitting has the sign of eQVzz, for the ground level's tabulated quadrupole moment Q of +751 mb (Stone, IAEA, INDC(NDS)-0833, 2021). A site's number counts its element's sites in the structure's order.", "At Ir1 the calculation gives a contact hyperfine field of −52.5 T, counted as positive along the crystal's net spin moment.", "At Ir2 the calculation gives a contact hyperfine field of −47.2 T, counted as positive along the crystal's net spin moment.", "At Ir3 the calculation gives a contact hyperfine field of −49.2 T, counted as positive along the crystal's net spin moment.", "At Ir4 the calculation gives a contact hyperfine field of −47.2 T, counted as positive along the crystal's net spin moment.", "By Löwdin's projections in the DFT code, Ir1's d orbitals hold 7.96 electrons, and dxy + dx²−y² − (dxz + dyz)/2 − dz² is +0.09, with z along the axis of Vzz; Ir3's d orbitals hold 7.86 electrons, and dxy + dx²−y² − (dxz + dyz)/2 − dz² is +0.06, with z along the axis of Vzz; Ir4's d orbitals hold 7.91 electrons, and dxy + dx²−y² − (dxz + dyz)/2 − dz² is +0.05, with z along the axis of Vzz. These counts move charge from anions to cations, so they compare only between sites with like neighbours, and to about 0.03 electron. A positive imbalance makes Vzz more positive, but uneven p orbitals, which aren't counted, often outweigh it.", "The isomer shift is against Ir metal, from the density at the nucleus by a straight line that is fitted to the measured shifts of 7 sites. So few sites make the known error itself unsure, and five of them are complex ions, which we calculated in salts of our own choice.", "The remaining notes are on the crystal's structure and ground state.", "The magnetic order is undecided, since the lowest states are too close to rank with confidence."]}, "run_times": {"this_property": ["r²SCAN single point with electric field gradients (12 atoms, 1,152 k-points, spin-polarised): 2.0 min on 16 vCPUs (Intel Xeon).", "r²SCAN single point with electric field gradients on a coarser k-mesh as a check (12 atoms, 486 k-points, spin-polarised): 67 s on 4 vCPUs (Intel Xeon).", "r²SCAN single point (12 atoms, 648 k-points, spin-polarised): 41 s on 16 vCPUs (AMD EPYC).", "Together these used 48 vCPU-minutes."]}}